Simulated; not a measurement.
{"formula": "ScRhIn", "space_group": "Cmcm", "property": "relaxed structure and formation energy", "method": {"name": "r²SCAN", "program": "dft", "known_error": "On alloys and other crystals with few anions or none in our tests, it missed measured formation enthalpies by 0.05 eV per atom and volumes by 1.5% on average. Its competing phases and elements may have used any of our builds. Put on one zero, their energies agreed within 0.13 meV per atom in nine of ten, but about one magnetic run in fifty ended in another state."}, "notes": ["A learned potential took the relaxation's first steps, and DFT finished it. No distortion of lower symmetry was looked for, except any that an order of spins or orbitals brings, so the crystal may be unstable against one.", "The hull is built from a list of measured and predicted phases of these elements, in the same method. Most of those were relaxed by a learned potential and then loosely by DFT, which in a few left the potential's cell as it was.", "In our tests the cohesive energies of 22 transition metals missed by 0.4 eV per atom on average, and a compound carries its elements' errors in proportion.", "The states at the Fermi level are averaged over about 0.1 eV.", "The formation energy is relative to hcp Sc (ferromagnetic in r²SCAN, unlike the real metal; the moments lower that metal by about 40 meV per Sc atom), fcc Rh and tetragonal In."], "structure": {"cell": {"a": 4.275, "b": 11.977, "c": 4.411}, "sites": [["Sc", "4c", 0, 0.113, 0.25], ["Rh", "4c", 0, 0.7553, 0.25], ["In", "4c", 0, 0.4, 0.25]], "relaxed_in": "r²SCAN", "before_relaxation": {"source": "a calculated one from the Alexandria database", "space_group": "Cmcm", "cell": {"a": 4.303, "b": 12.074, "c": 4.426}, "sites": [["Sc", "4c", 0, 0.1131, 0.25], ["Rh", "4c", 0, 0.7549, 0.25], ["In", "4c", 0, 0.4015, 0.25]]}}, "values": {"formation_energy_eV_per_atom": -0.755, "energy_above_hull_meV_per_atom": 73, "cohesive_energy_eV_per_atom": 4.71, "band_gap_eV": 0.0, "states_at_fermi_level_per_eV_per_atom": 0.54, "unenhanced_sommerfeld_coefficient_mJ_per_K2_per_mol_of_atoms": 1.27, "density_g_per_cm3": 7.72, "volume_Å3_per_atom": 18.82, "magnetic_order": "none", "dimensions_of_bonding": 3, "is_polar": false, "nearest_neighbours_Å": {"Sc–Rh": 2.71, "Rh–In": 2.75}, "neighbours": {"Sc": "4 Rh (2 at 2.71 and 2 at 2.73 Å), 7 In (4 at 3.08, 2 at 3.33 and 1 at 3.44 Å) and 2 Sc at 3.49 Å", "Rh": "4 Sc (2 at 2.71 and 2 at 2.73 Å), 4 In (2 at 2.75 and 2 at 2.88 Å) and 4 Rh at 3.07 Å [distorted cuboctahedron]", "In": "4 Rh (2 at 2.75 and 2 at 2.88 Å), 6 Sc (4 at 3.08 and 2 at 3.33 Å) and 2 In at 3.26 Å"}, "lowest_mixture_of_other_formulas": [{"formula": "ScRh2In", "space_group": "Fm-3m", "share_of_atoms": 0.444, "formation_energy_eV_per_atom": -0.926, "structure_is_from": "the Materials Project"}, {"formula": "Sc5Rh2In4", "space_group": "Pbam", "share_of_atoms": 0.306, "formation_energy_eV_per_atom": -0.769, "structure_is_from": "the Materials Project"}, {"formula": "Sc3Rh2In4", "space_group": "P-6", "share_of_atoms": 0.25, "formation_energy_eV_per_atom": -0.726, "structure_is_by_analogy": true}], "energy_above_that_mixture_meV_per_atom": 73}, "notes_on_the_results": {"notes": ["Another structure of this formula, one built by analogy with a form of YRhIn, in space group P-62m, lies 4 meV per atom below the crystal, which counts as a tie, and has nearly the same volume.", "No lower state came from starting with parallel or opposed spins."]}, "run_times": {"relaxation_and_ground_state": ["The learned potential PET-MAD, first guess at the structure, which DFT may not use (6 atoms): 10 s on 4 vCPUs (AMD EPYC).", "r²SCAN single point, 10 runs: from 11 s (6 atoms, 270 k-points, light settings) to 46 s (12 atoms, 144 k-points, spin-polarised, light settings) on 4 vCPUs (Intel Xeon), summing to 4.0 min.", "r²SCAN single point, 2 runs (12 atoms, 144 k-points, spin-polarised, light settings): 17 to 18 s each on 16 vCPUs (Intel Xeon).", "r²SCAN relaxation (6 atoms, 420 k-points, 7 steps): 16 s on 16 vCPUs (Intel Xeon).", "r²SCAN single point with band energies (6 atoms, 400 k-points, bands at 304 k-points): 13 s on 16 vCPUs (Intel Xeon).", "Together these used 34 vCPU-minutes."]}}